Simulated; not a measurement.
{"film": "amorphous InGaZnO₄ of low density (5.53 g/cm³)", "defect": "none", "method": "Plane-wave PAW DFT in VASP 6.6.1, with the potentials In_d, Ga_d_GW, Zn, O and H, at 450 eV, in a periodic amorphous cell of about 72 metal atoms, made self-consistent at the one k-point (¼, ¼, ¼). Each run begins with a rough one in PBEsol, which in a charged cell gives a BRMIX warning, as it starts from neutral atoms. Every run is a single point at a structure that r²SCAN relaxed in our DFT code, in a cell that a learned potential had quenched. r²SCAN and LAK are meta-GGAs, and HSE06 is a screened hybrid. A shift is a core electron's binding energy, as XPS sees it, less its element's mean in the perfect cell. An initial-state shift has no hole, and is that of the depth of r²SCAN's 1s level, for the metals too. A shift with the hole comes from the cost in total energy of taking an electron from one atom's O 1s, In 3d, Ga 2p or Zn 2p shell and out of the cell, while the valence electrons relax, without spin, and the atoms and the other core electrons are held. That cost less the 1s level's depth is set against its mean over eight O, or two atoms of that metal, drawn at random from the perfect cell, and the difference is added to the initial-state shift. So a cell's drawn atoms of one element have the same mean shift in every method, and the methods' agreement on the metals is partly by construction. The crystals were relaxed in r²SCAN in VASP, and then run likewise. In, Ga and Zn count as bonded to O within 2.65, 2.35 and 2.5 Å, and to H within 2.45, 2.2 and 2.25, and H to O within 1.3.", "film's_making": "The film is modelled by 8 cubic, periodic and stoichiometric cells of 168 atoms, with no surface and no hydrogen of their own. A learned potential cooled each from a melt, at 10 K/ps from 1,900 to 700 K, in a swollen box that it then released, which left it less dense, with wider voids. r²SCAN relaxed the cells to zero pressure, though a cube keeps a shear stress of about 1 GPa, and aged them: it put a vacancy (neutral, and +2) or a proton at each O, or a hydride beside each metal atom, relaxed, undid that and relaxed again, and kept any form that was over 0.04 eV lower with no O–O or metal–metal bond. A wider search can still find lower ones. A sputtered or ALD film isn't made so, and its structure may differ.", "known_errors": "An initial-state shift can have the wrong sign beside a defect: in our first 450 or so defects, r²SCAN's hole added 0.4 to 1.0 eV at a hydroxyl, and took 0.3 to 1.0 eV from a metal with trapped electrons, 0.2 ± 0.1 from a hydride's metal and 0.1 ± 0.2 from an O beside a vacancy. Beside a charged defect that was alone, with no free carriers, the shifts would be roughly 0.2 eV higher for each positive charge and lower for each negative one, which can be 100% of them, and that isn't added. The few drawn atoms leave the zero of the shifts with a hole unsure by about 0.04 eV, or 8% of a shift of 0.5 eV. In five defects' cells, a cutoff of 600 eV or four k-points moved r²SCAN's shifts by at most 0.01 eV, or 2% of their mean size. Between gases, such shifts were within about 5% of those of PySCF with all electrons, though each metal had only two or three gases. No larger cell was tried, and no second code has repeated a film.", "lab_check": "Against hydroxyls' measured O 1s shifts in eight crystalline hydroxides and oxyhydroxides, r²SCAN's were 14% (0.16 eV) off on average, mostly too small, which passes our bar of 25%. LAK's and HSE06's were 12% off. In amorphous InGaZnO₄, ZnGa₂O₄ and ZnAl₂O₄, seven separations of O 1s from a metal's line, less the same in that metal's own oxide, were 92% (0.23 eV) off in r²SCAN, which misses that bar, though the sources themselves scatter by 0.1 to 0.3 eV. The shifts of metal–metal bonds in GaSe and InSe had the right sign and were 33% too small, but are too few for a test. No shift at a vacancy or a hydride was checked.", "series": "XPS shifts: perfect cells of amorphous InGaZnO₄ of low density (5.53 g/cm³)", "cell": {"name": "cell 6", "atoms": "In24 Ga24 Zn24 O96", "side_Å": 13.27, "film's_density_g/cm³": 5.53}, "atoms": [{"line": "In 3d of atom 5", "neighbours": "O at 2.06, 2.10, 2.13, 2.14 and 2.40 Å; nearest metal Ga at 3.22 Å", "initial-state_shift_in_r²SCAN_eV": 0.08, "shift_with_the_hole_eV": {"r²SCAN": 0.06, "LAK": 0.07, "HSE06": 0.07}}, {"line": "In 3d of atom 9", "neighbours": "O at 2.09, 2.16, 2.16, 2.18, 2.18 and 2.52 Å; nearest metal Ga at 3.06 Å", "initial-state_shift_in_r²SCAN_eV": -0.05, "shift_with_the_hole_eV": {"r²SCAN": -0.03, "LAK": -0.04, "HSE06": -0.05}}, {"line": "Ga 2p of atom 29", "neighbours": "O at 1.84, 1.86, 1.87 and 1.89 Å; nearest metal Zn at 3.05 Å", "initial-state_shift_in_r²SCAN_eV": 0.21, "shift_with_the_hole_eV": {"r²SCAN": 0.21, "LAK": 0.21, "HSE06": 0.21}}, {"line": "Ga 2p of atom 37", "neighbours": "O at 1.79, 1.86, 1.91 and 1.92 Å; nearest metal Zn at 2.84 Å", "initial-state_shift_in_r²SCAN_eV": 0.27, "shift_with_the_hole_eV": {"r²SCAN": 0.27, "LAK": 0.27, "HSE06": 0.27}}, {"line": "Zn 2p of atom 57", "neighbours": "O at 1.92, 1.96, 1.98 and 2.02 Å; nearest metal Zn at 2.95 Å", "initial-state_shift_in_r²SCAN_eV": 0.25, "shift_with_the_hole_eV": {"r²SCAN": 0.28, "LAK": 0.29, "HSE06": 0.29}}, {"line": "Zn 2p of atom 66", "neighbours": "O at 1.87, 1.94, 2.01 and 2.14 Å; nearest metal Ga at 2.90 Å", "initial-state_shift_in_r²SCAN_eV": 0.39, "shift_with_the_hole_eV": {"r²SCAN": 0.35, "LAK": 0.35, "HSE06": 0.35}}, {"line": "O 1s of atom 82", "neighbours_(and_how_many_O_each_metal_has)": "Ga at 1.82 Å (4 O), Zn at 1.89 Å (4 O), Zn at 1.90 Å (5 O)", "initial-state_shift_in_r²SCAN_eV": -0.42, "shift_with_the_hole_eV": {"r²SCAN": -0.31, "LAK": -0.31, "HSE06": -0.33}}, {"line": "O 1s of atom 92", "neighbours_(and_how_many_O_each_metal_has)": "In at 2.11 Å (6 O), In at 2.16 Å (6 O), In at 2.17 Å (6 O), In at 2.21 Å (6 O)", "initial-state_shift_in_r²SCAN_eV": 0.05, "shift_with_the_hole_eV": {"r²SCAN": -0.15, "LAK": -0.13, "HSE06": -0.11}}, {"line": "O 1s of atom 125", "neighbours_(and_how_many_O_each_metal_has)": "Ga at 1.81 Å (4 O), Zn at 1.88 Å (4 O), Zn at 1.95 Å (4 O)", "initial-state_shift_in_r²SCAN_eV": -0.5, "shift_with_the_hole_eV": {"r²SCAN": -0.38, "LAK": -0.39, "HSE06": -0.41}}, {"line": "O 1s of atom 129", "neighbours_(and_how_many_O_each_metal_has)": "Zn at 1.87 Å (4 O), In at 2.03 Å (4 O), In at 2.08 Å (5 O)", "initial-state_shift_in_r²SCAN_eV": 0.08, "shift_with_the_hole_eV": {"r²SCAN": -0.04, "LAK": -0.04, "HSE06": -0.01}}, {"line": "O 1s of atom 132", "neighbours_(and_how_many_O_each_metal_has)": "Zn at 1.92 Å (4 O), Zn at 1.96 Å (4 O), Zn at 2.01 Å (4 O), Ga at 2.08 Å (5 O)", "initial-state_shift_in_r²SCAN_eV": 0.07, "shift_with_the_hole_eV": {"r²SCAN": -0.03, "LAK": -0.06, "HSE06": -0.06}}, {"line": "O 1s of atom 137", "neighbours_(and_how_many_O_each_metal_has)": "Ga at 1.86 Å (4 O), Zn at 1.86 Å (4 O), Ga at 1.90 Å (4 O)", "initial-state_shift_in_r²SCAN_eV": -0.27, "shift_with_the_hole_eV": {"r²SCAN": -0.14, "LAK": -0.12, "HSE06": -0.13}}, {"line": "O 1s of atom 157", "neighbours_(and_how_many_O_each_metal_has)": "Ga at 1.82 Å (4 O), Ga at 1.89 Å (5 O), Zn at 2.01 Å (5 O)", "initial-state_shift_in_r²SCAN_eV": -0.36, "shift_with_the_hole_eV": {"r²SCAN": -0.26, "LAK": -0.25, "HSE06": -0.28}}, {"line": "O 1s of atom 162", "neighbours_(and_how_many_O_each_metal_has)": "Ga at 1.84 Å (4 O), Zn at 1.96 Å (4 O), In at 2.16 Å (5 O), Zn at 2.18 Å (5 O)", "initial-state_shift_in_r²SCAN_eV": 0.27, "shift_with_the_hole_eV": {"r²SCAN": 0.22, "LAK": 0.22, "HSE06": 0.24}}], "initial-state_shifts_of_all_its_atoms_in_r²SCAN_eV": {"In": {"atoms": 24, "standard_deviation": 0.22, "least": -0.52, "most": 0.4, "mean_by_neighbours,_where_three_or_more_have_them": {"the 3 with 4 O": 0.1, "the 11 with 5 O": 0.0, "the 10 with 6 O": -0.03}}, "Ga": {"atoms": 24, "standard_deviation": 0.22, "least": -0.47, "most": 0.37, "mean_by_neighbours,_where_three_or_more_have_them": {"the 21 with 4 O": 0.01, "the 3 with 5 O": -0.08}}, "Zn": {"atoms": 24, "standard_deviation": 0.31, "least": -0.68, "most": 0.53, "mean_by_neighbours,_where_three_or_more_have_them": {"the 20 with 4 O": 0.05, "the 4 with 5 O": -0.26}}, "O": {"atoms": 96, "standard_deviation": 0.33, "least": -1.07, "most": 0.86, "mean_by_neighbours,_where_three_or_more_have_them": {"the 6 with Ga2Zn": -0.03, "the 7 with GaZn2": -0.34, "the 11 with In2Ga": 0.04, "the 6 with In2GaZn": -0.04, "the 6 with In2Zn": -0.18, "the 7 with In2Zn2": -0.03, "the 6 with In3Zn": -0.09, "the 13 with InGa2": 0.17, "the 10 with InGaZn": -0.16, "the 11 with InGaZn2": 0.26}}}, "mean_binding_energy_of_O_1s_less_a_metal_line's,_less_the_same_in_its_crystalline_oxide_eV": {"In 3d, against In₂O₃": {"r²SCAN": 0.25, "LAK": 0.25, "HSE06": 0.2}, "Ga 2p, against β-Ga₂O₃": {"r²SCAN": -0.17, "LAK": -0.14, "HSE06": -0.2}, "Zn 2p, against ZnO": {"r²SCAN": -0.12, "LAK": -0.09, "HSE06": -0.1}}, "mean_seconds_for_one_hole_on_16_vCPUs,_with_the_last_two_starting_from_r²SCAN's_orbitals": {"the start in PBEsol": 287, "r²SCAN": 463, "LAK": 534, "HSE06": 2552}, "run_times": ["r²SCAN ground state, with core levels and field gradients, in VASP (168 atoms): 847 s on 16 vCPUs (Intel Xeon).", "single points with a core hole in r²SCAN, then LAK, then HSE06, in VASP, 14 runs (168 atoms): 3,029 to 4,487 s each on 16 vCPUs (AMD EPYC, Intel Xeon).", "LAK ground state, with core levels and field gradients, in VASP (168 atoms): 924 s on 16 vCPUs (AMD EPYC).", "HSE06 ground state, with core levels and field gradients, in VASP (168 atoms): 2,975 s on 16 vCPUs (AMD EPYC)."]}